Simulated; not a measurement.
{"formula": "AuTe2Cl", "space_group": "Cmcm", "property": "optical response and colour of a metal", "method": {"name": "r²SCAN+rVV10", "program": "dft", "known_error": "In our tests on 21 metals, its reflectance near 633 nm missed the measured one by 4 percentage points in the median, but by 19 to 28 in copper, TiN and AuAl₂, and in an earlier test by 38 in VN."}, "notes": ["The spectrum is that of independent particles, without local fields or spin–orbit coupling. The free electrons' damping isn't calculated, but taken as 0.1 eV. The transitions between bands are smeared by 0.1 eV, and their lifetimes, which would smooth peaks and dips, are left out.", "A reflectance is a flat surface's at normal incidence, and the colour is that of its mirror reflection in daylight. They and ε are means over polarisations. The film is free-standing and has that mean ε, and the sunlight is AM1.5G. The sphere is far smaller than the wavelength, and a value for a range is a mean over photon energy.", "r²SCAN+rVV10 puts the filled d bands of Au too high, so any transitions from them begin too low, in a true metal by some tenths of an eV. Local fields would change ε most for light polarised perpendicular to its layers."], "caution": "Some of these results are doubtful; see the notes after them.", "structure": {"cell": {"a": 4.046, "b": 11.982, "c": 8.803}, "sites": [["Au", "4c", 0, 0.088, 0.25], ["Te", "8f", 0, 0.3898, 0.551], ["Cl", "4c", 0, 0.8373, 0.25]], "relaxed_in": "r²SCAN+rVV10", "starting_structure": "a measured one from the Crystallography Open Database"}, "values": {"unscreened_plasma_energy_of_free_electrons_eV": null, "polarisation_of_plasmon_and_onset": "none, as they are those of the mean ε", "lowest_plasmon_eV": null, "interband_onset_eV": null, "reflectance_percent": {"450 nm": 46, "550 nm": 50, "633 nm": 48, "650 nm": 47}, "permittivity_at_633_nm": {"ε1": 10, "ε2": 16}, "interband_ε2": {"0.5 eV": 6.7, "0.75 eV": 8.0, "1 eV": 19, "1.25 eV": 19, "1.5 eV": 12, "2 eV": 17, "3 eV": 9.9, "5 eV": 6.9}, "colour_CIELAB": {"L*": 76, "a*": -3, "b*": 4, "C*": 5}, "sunlight_absorbed_by_an_opaque_piece_percent": 54, "daylight_through_a_10_nm_film_percent": 27, "width_of_hyperbolic_range_eV": 0.0, "absorption_of_a_small_sphere_in_water_um2_per_um3": {"400 to 700 nm": 16, "700 to 1350 nm": 3.1}, "mean_interband_ε2_from_800_to_2500_nm": 14}, "ground_state": {"method": "r²SCAN+rVV10", "program": "dft", "energy_above_hull_meV_per_atom": 0, "magnetic_order": "none"}, "notes_on_the_results": {"notes": ["In this method it is a semimetal, whose few free carriers depend on how the Fermi level is smeared. Their plasma energy comes out about 1.1 eV (1.6 along a, 0.2 along b and 1.0 along c), which is too rough to count as a value, and the plasmon gets none either.", "Up to 8 eV, the mean ε₂ of the transitions between bands has local peaks of 26 at 1.1 eV, 17 at 2.1 eV and 9.0 at 5.2 eV. It is already over 1 at 0.3 eV, the lowest energy that is looked at, so no onset is given.", "At 633 nm, by axis, ε is 4.2 + 18i along a, 19 + 4.9i along b and 7.8 + 26i along c. Depending on the polarisation, it reflects 48% along a, 40% along b and 54% along c, a contrast of 14 points.", "The absorption of a small sphere of it in water has no strong, clear peak between 0.5 and 5 eV, but rises to 58 μm² per μm³ by 5 eV. The sphere's plasmon needs ε₁ near −3.5 and a small ε₂.", "From 3.55 eV to 6.61 eV, ε₁ is negative for one polarisation and positive for another, and that is the widest of several such stretches. But to count as hyperbolic it has to be larger in size than ε₂ in both, and no such range is 0.05 eV wide. Within that stretch it comes nearest at 4.48 eV, where ε is 6.5 + 6.2i along a, −4.8 + 7.0i along b and 2.2 + 7.1i along c.", "The remaining notes are on the crystal's structure and ground state.", "Learned potentials relaxed some other structures of this formula and put them higher, and DFT didn't calculate them, so one may still be lower."]}, "run_times": {"this_property": ["r²SCAN+rVV10 single point with independent-particle optics (8 atoms, 288 k-points, 59 empty bands): 34 min on 4 vCPUs (AMD EPYC)."]}}